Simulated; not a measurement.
{"formula": "Ba5Si2As", "space_group": "I4/mcm", "property": "relaxed structure and formation energy", "method": {"name": "r²SCAN", "program": "dft", "known_error": "On alloys and other crystals with few anions or none in our tests, it missed measured formation enthalpies by 0.05 eV per atom and volumes by 1.5% on average. Its competing phases and elements may have used any of our builds. Put on one zero, their energies agreed within 0.13 meV per atom in nine of ten, but about one magnetic run in fifty ended in another state."}, "notes": ["A learned potential took the relaxation's first steps, and DFT finished it. No distortion of lower symmetry was looked for, except any that an order of spins or orbitals brings, so the crystal may be unstable against one.", "A label such as Ba1 counts that element's sites, in the structure's order.", "The formation energy is relative to bcc Ba, diamond Si and black As (not its usual form).", "Our list of phases has no other structure of this formula, so none was compared.", "r²SCAN can give a metal moments that are too large, or that the real one lacks, and can choose the wrong order."], "caution": "Some of these results are doubtful; see the notes after them.", "values": {"formation_energy_eV_per_atom": -0.719, "energy_above_hull_meV_per_atom": 22, "cohesive_energy_eV_per_atom": 3.52, "band_gap_eV": 0.0, "states_at_fermi_level_per_eV_per_atom": 0.03, "unenhanced_sommerfeld_coefficient_mJ_per_K2_per_mol_of_atoms": 0.07, "density_g_per_cm3": 4.61, "volume_Å3_per_atom": 36.84, "magnetic_order": "antiferromagnetic", "kind_of_order_is_decided_in_this_method": false, "net_moment_μB_per_formula_unit": 0.0, "dimensions_of_bonding": 3, "is_polar": false, "nearest_neighbours_Å": {"Si–Si": 2.49, "Ba–Si": 3.39, "Ba–As": 3.59}, "neighbours": {"Ba1": "4 Si at 3.54 Å, 8 Ba at 3.91 Å and 2 As at 3.97 Å", "Ba2": "3 Si (2 at 3.39 and 1 at 3.52 Å), 2 As at 3.59 Å and 4 Ba (1 at 3.80, 2 at 3.91 and 1 at 4.34 Å)", "Si": "1 Si at 2.49 Å and 8 Ba (4 at 3.39, 2 at 3.52 and 2 at 3.54 Å)", "As": "10 Ba (8 at 3.59 and 2 at 3.97 Å)"}, "lowest_mixture_of_other_formulas": [{"formula": "Ba2Si", "space_group": "Pnma", "share_of_atoms": 0.346, "formation_energy_eV_per_atom": -0.448, "structure_is_from": "the Materials Project"}, {"formula": "Ba3Si2", "space_group": "P4_32_12", "share_of_atoms": 0.337, "formation_energy_eV_per_atom": -0.484, "structure_is_by_analogy": true}, {"formula": "Ba20As13", "space_group": "Fdd2", "share_of_atoms": 0.317, "formation_energy_eV_per_atom": -1.331, "structure_is_from": "the Materials Project"}], "energy_above_that_mixture_meV_per_atom": 22}, "structure": {"cell": {"a": 8.613, "c": 15.892}, "sites": [["Ba", "4c", 0, 0, 0], ["Ba", "16l", 0.178, 0.678, 0.1441], ["Si", "8h", 0.3976, 0.8976, 0], ["As", "4a", 0, 0, 0.25]], "relaxed_in": "r²SCAN", "before_relaxation": {"source": "a calculated one from the Alexandria database", "space_group": "I4/mcm", "cell": {"a": 8.597, "c": 16.133}, "sites": [["Ba", "4c", 0, 0, 0], ["Ba", "16l", 0.1778, 0.6778, 0.1443], ["Si", "8h", 0.3978, 0.8978, 0], ["As", "4a", 0, 0, 0.25]]}}, "notes_on_the_results": {"notes": ["The hull is built from a list of measured and predicted phases of these elements, in the same method. Most of those were relaxed by a learned potential and then loosely by DFT, which in a few left the potential's cell as it was. Unlike the crystal, the competing phases and elements weren't searched for opposed orders of spins that no one atom holds, which could lower some of them.", "The states at the Fermi level are averaged over about 0.1 eV. Its bands overlap so little that this average may be what gives it most of them, so they and the Sommerfeld coefficient are only rough.", "Another order may be lowest once the structure distorts, so the kind of order isn't decided.", "The relaxed crystal is itself among the listed phases, one from Alexandria.", "Each spin is spread over several atoms or lies between them. The spin density's absolute value adds up to 0.98 μB per formula unit, and the moments within atomic spheres, without their signs, to 0.22. The state that counts as parallel spins has a net moment of 1.00 μB per formula unit.", "Any gap is under 0.05 eV, as the valence and conduction bands touch or nearly do. They are at most 0.04 eV apart.", "In a separate calculation of a defect, with parallel spins, a supercell with the crystal's own composition relaxed to 5 meV per atom below this state, so the crystal has a lower form."]}, "run_times": {"relaxation_and_ground_state": ["The learned potential PET-MAD, first guess at the structure, which DFT may not use (16 atoms): 13 s on 4 vCPUs (AMD EPYC).", "r²SCAN single point, 8 runs (16 atoms): from 9 s to 38 s (both of those: 32 k-points, spin-polarised, light settings) on 4 vCPUs (AMD EPYC), summing to 2.5 min.", "r²SCAN single point, 4 runs (spin-polarised, light settings): from 11 s to 17 s (both of those: 32 atoms, 16 k-points) on 16 vCPUs, summing to 52 s.", "r²SCAN relaxation, 5 runs (16 atoms): from 8 s (144 k-points, 2 steps) to 13 s (75 k-points, spin-polarised, 6 steps) on 16 vCPUs, summing to 55 s.", "r²SCAN single point, 21 runs (spin-polarised): from 20 s (16 atoms, 16 k-points, light settings) to 4.8 min (32 atoms, 100 k-points) on 4 vCPUs (Intel Xeon), summing to 35 min.", "r²SCAN relaxation (32 atoms, 36 k-points, spin-polarised, 3 steps): 4.1 min on 4 vCPUs (Intel Xeon).", "r²SCAN single point with band energies (32 atoms, 36 k-points, bands at 30 k-points, spin-polarised): 54 s on 16 vCPUs (Intel Xeon).", "r²SCAN single point with band energies, 2 runs (32 atoms, 36 k-points, spin-polarised): 74 s (bands at 6 k-points) and 2.1 min (bands at 8 k-points) on 4 vCPUs (Intel Xeon).", "Together these used 3.7 vCPU-hours."]}}